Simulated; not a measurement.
{"formula": "In2Se", "space_group": "I4_1/amd", "property": "Bader charges", "method": {"name": "r²SCAN+rVV10, with Bader's analysis of the density", "program": "our DFT code", "known_error": "In our tests on over 100 crystals, our DFT code's and VASP's mean charges of an element differed by 0.01 e in the median, and by about 0.3 e at most, in perchlorates, where our DFT code's match a calculation with all the electrons."}, "notes": ["A Bader charge is not an oxidation state: in a salt it's usually smaller, and in an alloy it also counts how the atoms share the space.", "Our own script averages the atoms' charges, and gives any maximum of the density on a bond between two like atoms of a non-metal or metalloid to those atoms.", "Electrons between the atoms, as in an electride, count as an atom's unless the density has a maximum there."], "caution": "The crystal's structure or ground state is in some doubt; see the notes after the results.", "values": {"mean_charges_e": {"In": 0.46, "Se": -0.92}, "mean_basin_volumes_Å3": {"In": 23.3, "Se": 27.4}}, "structure": {"origin_choice": 2, "cell": {"a": 5.745, "c": 8.971}, "sites": [["In", "8e", 0, 0.25, 0.1969], ["Se", "4a", 0, 0.75, 0.125]], "relaxed_in": "r²SCAN+rVV10", "starting_structure": "a calculated one from the Alexandria database"}, "ground_state": {"method": "r²SCAN+rVV10", "program": "our DFT code", "energy_above_hull_meV_per_atom": 59, "magnetic_order": "none"}, "notes_on_the_results": {"notes": ["The remaining notes are on the crystal's structure and ground state.", "The crystal's relaxation moved far from the starting structure.", "The crystal's relaxation began in space group Pnma with 12 atoms in the primitive cell, and ended within 0.03 Å of the higher symmetry of space group I4_1/amd.", "Another structure of this formula, one from Alexandria in space group P-3m1, lies 10 meV per atom below the crystal."]}, "run_times": {"this_property": ["Our DFT code, r²SCAN+rVV10 single point with Bader charges (6 atoms, 600 k-points): 25 s on 4 vCPUs (Intel Xeon)."]}}